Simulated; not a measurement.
{"formula": "K4Ge(P2S6)2", "space_group": "C2/c", "property": "relaxed structure and ground state", "method": {"name": "BLYP", "program": "dft", "in_general": "The crystal is relaxed with density functional theory in a plane-wave PAW code, using BLYP, a GGA functional, with spin. DFT starts from a learned potential's guess (PET-MAD or PET-OMat) where that lies near the starting structure, and from the starting structure too where the guess goes far. A few collinear magnetic orders are tried wherever a moment survives, and the relaxation keeps the starting symmetry unless such an order lowers it. All this is at 0 K, for perfectly ordered crystals, without zero-point energy, spin–orbit coupling, a Hubbard U or long-range dispersion forces."}, "structure": {"cell": {"a": 14.077, "b": 8.472, "c": 24.983, "beta": 104.33}, "sites": [["K", "8f", 0.1236, 0.0568, 0.1777], ["K", "8f", 0.2503, 0.4891, 0.5397], ["Ge", "4e", 0, 0.5163, 0.25], ["P", "8f", 0.1099, 0.3389, 0.8772], ["P", "8f", 0.1492, 0.3914, 0.3763], ["S", "8f", 0.055, 0.2573, 0.4041], ["S", "8f", 0.0375, 0.3488, 0.6793], ["S", "8f", 0.0885, 0.2809, 0.9508], ["S", "8f", 0.1363, 0.3657, 0.2859], ["S", "8f", 0.2021, 0.209, 0.8451], ["S", "8f", 0.2073, 0.1349, 0.5865]], "relaxed_in": "BLYP", "starting_structure": "a measured one from the Crystallography Open Database", "before_relaxation": {"space_group": "C2/c", "cell": {"a": 12.169, "b": 7.838, "c": 23.185, "beta": 100.19}, "sites": [["K", "8f", 0.0974, 0.0821, 0.1841], ["K", "8f", 0.1862, 0.4786, 0.5458], ["Ge", "4e", 0, 0.5367, 0.25], ["P", "8f", 0.0955, 0.2906, 0.874], ["P", "8f", 0.1473, 0.4357, 0.3834], ["S", "8f", 0.0406, 0.3019, 0.4192], ["S", "8f", 0.0655, 0.3275, 0.6797], ["S", "8f", 0.0764, 0.2097, 0.9511], ["S", "8f", 0.1413, 0.3722, 0.2922], ["S", "8f", 0.1899, 0.159, 0.8285], ["S", "8f", 0.1951, 0.0711, 0.5783]]}}, "values": {"volume_Å3_per_atom": 34.37, "density_g_per_cm3": 1.7, "formation_energy_eV_per_atom": -0.685, "band_gap_eV": 2.11, "least_direct_gap_eV": 2.15, "magnetic_order": "none"}, "measured": ["The calculation began from the structure of COD 4119038 (Morris et al., Journal of the American Chemical Society, 2012, doi:10.1021/ja309386e)."], "notes_on_the_results": {"notes": ["Relaxed K₄Ge(P₂S₆)₂: space group C2/c, 42 atoms in the primitive cell, 34.37 Å³ per atom, 1.70 g/cm³", "Neighbours: K1 has 6 S at 3.25 to 3.74 Å. K2 has 6 S at 3.33 to 3.51 Å. Ge has 4 S (2 at 2.27 and 2 at 2.29 Å) [GeS₄ tetrahedron, angles 105 to 120°]. P1 and P2 have 3 S at 2.00 to 2.23 Å and 1 P at 2.35 Å. S1, S3 and S5 have 1 P at 2.00 to 2.01 Å and 2 K at 3.29 to 3.45 Å. S2 has 1 P at 2.20 Å, 1 Ge at 2.27 Å (P–S–Ge 99°) and 1 K at 3.65 Å. S4 has 1 P at 2.23 Å, 1 Ge at 2.29 Å (P–S–Ge 101°) and 2 K at 3.65 and 3.74 Å. S6 has 1 P at 2.02 Å and 3 K (1 at 3.25, 1 at 3.33 and 1 at 3.51 Å). The shortest K–P distance is 3.87 Å.", "DFT ends in this structure from a learned potential's guess, which lay near the starting structure.", "Formation energy: −0.685 eV per atom, from bcc K (space group Im-3m), Ge (space group Fd-3m), black P (space group Cmce; measured enthalpies usually start from red P or else from white P, which lies higher) and orthorhombic S₈ (space group Fddd).", "Magnetism: no moments survive from a start with parallel spins.", "Band gap (BLYP): 2.11 eV, indirect, from a point near k = (0, 0.65, 0) to Γ. The least direct gap is 2.15 eV, at a point near k = (0, 0.26, 0). Here k is in the reciprocal axes of the conventional cell."]}, "run_times": {"this_calculation": ["The learned potential PET-MAD, first guess at the structure, which DFT may not use (42 atoms): 14 s on 4 vCPUs (AMD EPYC).", "BLYP single point, 2 runs (42 atoms): 15 s (36 k-points) and 22 s (12 k-points, spin-polarised) on 16 vCPUs (AMD EPYC).", "BLYP relaxation, 2 runs (42 atoms): 8 s (9 k-points, 2 steps) and 1.8 min (12 k-points, 13 steps) on 16 vCPUs.", "BLYP single point with band energies, 2 runs (42 atoms, 9 k-points): 23 s (bands at 23 k-points) and 24 s (bands at 37 k-points) on 16 vCPUs.", "Together these used 55 vCPU-minutes."]}}